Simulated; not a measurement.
{"formula": "Mg2C3", "space_group": "Pnnm", "property": "thermal expansion", "method": {"name": "the quasi-harmonic approximation to first order (Grüneisen's relation), by finite displacements in r²SCAN", "program": "The DFT code for the forces and stresses, with our own scripts for the phonons and their sums", "known_error": "In our test of r²SCAN on 31 insulators without moments, mostly simple and all bonded in three dimensions, the mean coefficient near 300 K was typically 9% from the measured one, and nine in ten were within 20%, while the seven whose axes were compared, all uniaxial, were typically 1 × 10⁻⁶/K off along an axis and 4 at worst, which a crystal that expands more may exceed."}, "notes": ["The phonons are frozen waves at 3 special wavevectors, in supercells of up to 40 atoms, with the crystal pulled and pushed by up to 0.8%.", "The modes and the stiffness are kept as at 0 K, so above 300 K a real crystal's coefficient usually rises further than these do.", "The full quasi-harmonic approximation, which lets the crystal soften as it swells and here, as a simplification, takes each frequency as a straight line in the strain, tends to overshoot in insulators.", "The listed modes are at the volume of 0 K, and their Grüneisen parameters are for pressure from all sides. A single mode's is less sure than a group's, above all at a low frequency.", "Left out are defects, melting and other changes of phase, and any anharmonicity beyond the modes' shift with strain.", "A mean coefficient is over the directions, and at one temperature unless a range is named. The bulk moduli are Reuss's bound. Those at 0 and 300 K are the static lattice's at those temperatures' volumes, so they have only the softening that comes from swelling. The modes are grouped by frequency, and their Grüneisen parameters are weighted by heat capacity. Those, the thermal pressures and any compliances are at the volume of 0 K with zero-point motion, and the mean coefficient is the thermal pressure over three times the modulus there.", "Wavevectors q are in the reciprocal axes of the conventional cell.", "The remaining notes are on the crystal's structure and ground state.", "The gap in r²SCAN is typically 20 to 30% too narrow, by our tests."], "values": {"mean_linear_expansion_at_300_K_1e-6_per_K": 8.0, "expansion_by_axis_at_300_K_1e-6_per_K": {"a": 3.3, "b": 10.7, "c": 9.8}, "thermal_pressure_by_axis_at_300_K_MPa_per_K": {"a": 2.0, "b": 2.3, "c": 2.1}, "compliances_at_0_K_per_TPa": {"S11": 6.87, "S22": 9.31, "S33": 8.75, "S12": -3.06, "S13": -1.62, "S23": -2.3}, "mean_linear_expansion_by_temperature_1e-6_per_K": {"100 K": 1.8, "200 K": 5.9, "300 K": 8.0, "400 K": 9.0, "500 K": 9.6, "700 K": 10.2, "1000 K": 10.6, "1300 K": 10.8}, "mean_linear_expansion_from_300_to_1000_K_1e-6_per_K": 9.8, "fully_quasi_harmonic_expansion_at_300_K_1e-6_per_K": 8.2, "mean_gruneisen_parameter_at_300_K": 0.99, "mean_frequency_by_third_of_the_modes_cm-1": {"lowest": 208, "middle": 386, "highest": 950}, "gruneisen_parameter_by_third_of_the_modes": {"lowest": 0.6, "middle": 1.6, "highest": 0.8}, "part_of_mean_expansion_by_third_of_the_modes_1e-6_per_K": {"lowest": 2.2, "middle": 4.7, "highest": 1.0}, "thermal_pressure_at_300_K_MPa_per_K": 2.2, "zero_point_swelling_percent_of_volume": 1.04, "volume_at_300_K_Å3_per_atom": 12.7, "density_at_300_K_g_per_cm3": 2.21, "static_bulk_modulus_GPa": 94, "bulk_modulus_at_0_K_GPa": 91, "bulk_modulus_at_300_K_GPa": 90, "heat_capacity_at_constant_pressure_at_300_K_J_per_K_mol_atoms": 16.9, "specific_heat_at_300_K_J_per_g_K": 0.997, "calculated_wavevectors": [{"at": "q = (1/4, 1/4, 0)", "percent_of_zone": 25.0, "modes_as_cm-1_and_gruneisen_parameter": [[80, -0.7], [96, 0.8], [124, -0.8], [173, -0.42], [187, 1.06], [193, 0.99], [205, -0.21], [235, 1.01], [260, 1.3], [267, 1.03], [288, 1.24], [330, 1.23], [366, 1.5], [380, 1.71], [381, 1.81], [406, 1.61], [422, 1.43], [424, 1.87], [425, 1.85], [427, 1.8], [468, 1.23], [483, 1.23], [641, 0.37], [642, 0.4], [661, 0.43], [663, 0.42], [1211, 0.37], [1212, 0.37], [1774, 0.39], [1820, 0.37]]}, {"at": "q = (1/4, 1/4, 1/4)", "percent_of_zone": 50.0, "modes_as_cm-1_and_gruneisen_parameter": [[121, 0.2], [141, 0.3], [178, 0.36], [190, 0.77], [225, 0.94], [230, 0.58], [247, 1.04], [254, 0.97], [259, 1.16], [268, 0.76], [282, 1.06], [328, 1.25], [362, 1.54], [378, 1.48], [388, 1.7], [401, 1.65], [412, 1.71], [421, 1.93], [441, 1.64], [443, 1.57], [460, 1.46], [480, 1.13], [649, 0.4], [653, 0.45], [660, 0.43], [662, 0.42], [1210, 0.37], [1210, 0.37], [1745, 0.39], [1764, 0.38]]}, {"at": "q = (1/4, 1/4, 1/2)", "percent_of_zone": 25.0, "modes_as_cm-1_and_gruneisen_parameter": [[160, 0.0], [162, 0.1], [171, 0.14], [193, 0.45], [243, 1.53], [244, 1.5], [257, 0.66], [270, 0.56], [280, 1.08], [292, 0.95], [319, 1.0], [331, 1.14], [362, 1.55], [367, 1.53], [391, 1.92], [399, 1.88], [415, 1.6], [424, 1.82], [431, 1.79], [432, 1.36], [472, 1.34], [484, 1.24], [656, 0.42], [657, 0.43], [660, 0.42], [660, 0.42], [1208, 0.37], [1208, 0.37], [1718, 0.39], [1720, 0.39]]}]}, "measured": ["Measured on Mg2C3 (β, monoclinic, C2/m): bulk modulus 103 GPa.", "Measured on Mg2C3 (C2/m): bulk modulus 103 GPa (powder, X-ray diffraction in a diamond anvil cell).", "Measured: density 2.21 g/cm³ (X-ray density).", "Measured: density 2.204 g/cm³ (X-ray)."], "structure": {"cell": {"a": 5.264, "b": 6.401, "c": 3.718}, "sites": [["Mg", "4g", 0.3917, 0.2089, 0], ["C", "2a", 0, 0, 0], ["C", "4g", 0.207, 0.8827, 0]], "relaxed_in": "r²SCAN", "starting_structure": "a calculated one from the Materials Project"}, "ground_state": {"method": "r²SCAN", "program": "dft", "energy_above_hull_meV_per_atom": 59, "magnetic_order": "none"}, "notes_on_the_results": {"notes": ["As a check, a set that samples the zone more coarsely (6 special wavevectors, in supercells of up to 40 atoms) gives a mean coefficient of 7.8 × 10⁻⁶/K and a mean Grüneisen parameter of 0.98, both at 300 K. Along an axis the two sets' coefficients differ by up to 0.3 × 10⁻⁶/K. Both sets were chosen by the learned potentials PET-OMAD and PET-MAD, which give 10.2 and 6.3 × 10⁻⁶/K for the mean coefficient at 300 K, on structures that the potentials relaxed and DFT didn't.", "In the coarser set of wavevectors, the Grüneisen parameters of the groups of modes differ by up to 0.04, and their mean frequencies by up to 1%.", "Modes with a negative Grüneisen parameter cancel 3% of what the rest adds to the mean coefficient. In the coarser set that share is 4%.", "In DFT the crystal has no imaginary mode at the wavevectors that were calculated for these numbers, near the volume that zero-point motion gives it. It is stable throughout the zone in the learned potentials PET-OMAD, PET-MAD and PET-OMat, on structures that the potentials relaxed and DFT didn't.", "A separate calculation of its harmonic spectrum, by frozen waves, found no imaginary mode at its own wavevectors."]}, "run_times": {"this_property": ["The learned potential PET-OMAD, relaxation, and quasi-harmonic phonons in supercells (10-atom unit cell): 2.0 min on 4 vCPUs (AMD EPYC).", "The learned potential PET-MAD, relaxation, and quasi-harmonic phonons in supercells (10-atom unit cell): 2.0 min on 4 vCPUs (AMD EPYC).", "The learned potential PET-OMat, relaxation, and quasi-harmonic phonons in supercells (10-atom unit cell): 3.3 min on 4 vCPUs (AMD EPYC).", "r²SCAN single point, 24 runs (10 atoms, 168 k-points): 6 to 9 s each on 4 vCPUs (AMD EPYC), summing to 2.9 min.", "r²SCAN single point, 372 runs: from 6 s (20 atoms, 100 k-points) to 31 s (40 atoms, 60 k-points) on 16 vCPUs (AMD EPYC), summing to 1.8 h.", "Together these used 29 vCPU-hours."]}}